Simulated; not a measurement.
{"formula": "K2CaThSe4", "space_group": "P2/m", "property": "band gap", "method": {"name": "HSE06, without phonons or spin–orbit coupling, but for the values that name the coupling", "program": "dft", "known_error": "In our tests on 150 semiconductors to which it gave 1 to 4 eV, HSE06 missed the measured gap by 0.3 eV on average, and was up to about 1 eV too narrow in ionic ones."}, "notes": ["The change that spin–orbit coupling makes to the gap is from HSE06 made self-consistent with it.", "In our tests on 16 gaps under 4 eV, HSE06 with the coupling was 0.2 eV narrower than measured on average, and it can be 1 eV narrower in an ionic crystal."], "structure": {"cell": {"a": 7.404, "b": 4.333, "c": 7.939, "beta": 108.2}, "sites": [["K", "1a", 0, 0, 0], ["K", "1e", 0.5, 0.5, 0], ["Ca", "1f", 0, 0.5, 0.5], ["Th", "1g", 0.5, 0, 0.5], ["Se", "2m", 0.2453, 0, 0.7101], ["Se", "2n", 0.2681, 0.5, 0.2871]], "relaxed_in": "r²SCAN+rVV10", "starting_structure": "a calculated one from the Alexandria database"}, "values": {"band_gap_eV": 2.77, "gap_type": "direct", "valence_top_at": "Γ", "conduction_bottom_at": "Γ", "least_direct_gap_eV": 2.77, "band_gap_with_spin_orbit_eV": 2.66, "least_direct_gap_with_spin_orbit_eV": 2.66}, "ground_state": {"method": "r²SCAN+rVV10", "program": "dft", "energy_above_hull_meV_per_atom": 8, "band_gap_eV": 2.38, "band_gap_with_spin_orbit_eV": 2.28, "magnetic_order": "none"}, "run_times": {"this_property": ["HSE06 single point with band energies (8 atoms, 48 k-points, bands at 6 k-points): 17 s on 16 vCPUs (Intel Xeon).", "HSE06 single point (8 atoms, 16 k-points): 31 s on 16 vCPUs (Intel Xeon).", "HSE06+SOC single point (8 atoms, 16 k-points): 51 s on 16 vCPUs (Intel Xeon).", "Together these used 26 vCPU-minutes."]}}